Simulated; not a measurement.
{"formula": "Ni8Al2P", "space_group": "Immm", "property": "relaxed structure and formation energy", "method": {"name": "r²SCAN", "program": "dft", "known_error": "On alloys and other crystals with few anions or none in our tests, it missed measured formation enthalpies by 0.05 eV per atom and volumes by 1.5% on average. Its competing phases and elements may have used any of our builds. Put on one zero, their energies agreed within 0.13 meV per atom in nine of ten, but about one magnetic run in fifty ended in another state."}, "notes": ["A learned potential took the relaxation's first steps, and DFT finished it. No distortion of lower symmetry was looked for, except any that an order of spins or orbitals brings, so the crystal may be unstable against one.", "The hull is built from a list of measured and predicted phases of these elements, in the same method. Most of those were relaxed by a learned potential and then loosely by DFT, which in a few left the potential's cell as it was.", "In our tests the cohesive energies of 22 transition metals missed by 0.4 eV per atom on average, and a compound carries its elements' errors in proportion.", "The states at the Fermi level are averaged over about 0.1 eV.", "A label such as Ni1 counts that element's sites, in the structure's order.", "The formation energy is relative to ferromagnetic fcc Ni, fcc Al and black P (measured enthalpies usually start from red P or else from white P, which lies higher).", "Our list of phases has no other structure of this formula, so none was compared."], "structure": {"cell": {"a": 4.001, "b": 5.082, "c": 12.111}, "sites": [["Ni", "4g", 0, 0.2506, 0], ["Ni", "4i", 0, 0, 0.183], ["Ni", "8l", 0, 0.2424, 0.3623], ["Al", "4j", 0.5, 0, 0.3133], ["P", "2b", 0, 0.5, 0.5]], "relaxed_in": "r²SCAN", "before_relaxation": {"source": "a calculated one from the Alexandria database", "space_group": "Immm", "cell": {"a": 4.044, "b": 5.132, "c": 12.253}, "sites": [["Ni", "4g", 0, 0.2507, 0], ["Ni", "4i", 0, 0, 0.1834], ["Ni", "8l", 0, 0.2411, 0.3629], ["Al", "4j", 0.5, 0, 0.3127], ["P", "2b", 0, 0.5, 0.5]]}}, "values": {"formation_energy_eV_per_atom": -0.403, "energy_above_hull_meV_per_atom": 92, "cohesive_energy_eV_per_atom": 4.75, "band_gap_eV": 0.0, "states_at_fermi_level_per_eV_per_atom": 0.53, "unenhanced_sommerfeld_coefficient_mJ_per_K2_per_mol_of_atoms": 1.25, "density_g_per_cm3": 7.48, "volume_Å3_per_atom": 11.19, "magnetic_order": "none", "dimensions_of_bonding": 3, "is_polar": false, "nearest_neighbours_Å": {"Ni–P": 2.12, "Ni–Al": 2.42, "Ni–Ni": 2.45}, "neighbours": {"Ni1": "2 P at 2.37 Å, 8 Ni at 2.53 to 2.61 Å and 2 Al at 2.59 Å", "Ni2": "8 Ni (4 at 2.45, 2 at 2.50 and 2 at 2.56 Å) and 4 Al (2 at 2.54 and 2 at 2.55 Å) [anticuboctahedron]", "Ni3": "1 P at 2.12 Å, 3 Al (2 at 2.42 and 1 at 2.50 Å) and 7 Ni at 2.45 to 2.62 Å", "Al": "12 Ni at 2.42 to 2.59 Å [anticuboctahedron]", "P": "8 Ni (4 at 2.12 and 4 at 2.37 Å) [PNi₈ cube]"}, "shortest_distances_of_other_pairs_Å": {"Al–Al": 3.58}, "lowest_mixture_of_other_formulas": [{"formula": "Ni5AlP", "space_group": "P4/mmm", "share_of_atoms": 0.636, "formation_energy_eV_per_atom": -0.535, "structure_is_by_analogy": true}, {"formula": "Ni3Al", "space_group": "Pm-3m", "share_of_atoms": 0.364, "formation_energy_eV_per_atom": -0.424, "structure_is_from": "the Materials Project"}], "energy_above_that_mixture_meV_per_atom": 92}, "notes_on_the_results": {"notes": ["No lower state came from starting with parallel or opposed spins."]}, "run_times": {"relaxation_and_ground_state": ["The learned potential PET-OMat, first guess at the structure, which DFT may not use (11 atoms): 12 s on 4 vCPUs (AMD EPYC).", "r²SCAN single point, 8 runs (11 atoms): from 12 s (72 k-points, spin-polarised) to 35 s (768 k-points) on 4 vCPUs (Intel Xeon), summing to 2.7 min.", "r²SCAN single point, 4 runs (spin-polarised, light settings): from 23 s to 29 s (both of those: 22 atoms, 120 k-points) on 16 vCPUs, summing to 1.7 min.", "r²SCAN relaxation (11 atoms, 320 k-points, 7 steps): 7 s on 16 vCPUs (AMD EPYC).", "r²SCAN single point with band energies (11 atoms, 432 k-points, bands at 326 k-points): 13 s on 16 vCPUs (AMD EPYC).", "Together these used 44 vCPU-minutes."]}}